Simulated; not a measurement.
{"property": "adsorption energy", "adsorbate": "SiH2(NHtBu)2", "adsorbate_name": "bis(tert-butylamino)silane", "adsorbate_formula": "C8H22N2Si", "surface": "bare cubic TaN(100), distorted", "series": ["Adsorption of the disubstituted silanes, SiH2X2, on bare cubic TaN(100), distorted, changing the group X"], "definition": "The energy of the slab with one adsorbate, less those of the relaxed clean slab and the free adsorbate, so that a negative one means binding. It has no zero-point, thermal or spin–orbit term.", "method": "Plane-wave PAW DFT, with a dipole correction and Gaussian smearing of 0.2 eV, extrapolated to none. r²SCAN+rVV10 relaxed the slabs at a cutoff of 570 eV with a Γ-centred 3×3 mesh. rev-vdW-DF2 and vdW-DF2 each relaxed the lowest structure and its references again, with no search of its own (so a looser form may be lower in it) and with the slab scaled to its own lattice, at 510 eV (570 for vdW-DF2). The free adsorbate is in a box, at Γ with 0.01 eV of smearing, relaxed from a conformer that the learned potential OrbMol chose. The DFT code's cutoffs are the middle of a smooth edge, and its single points have its search for lower electronic states. The slab's runs have no spin.", "slab": "The slab was cut from the bulk crystal, with 3 atomic layers. The lowest is held at the bulk's places. The best arrangements from annealing with the learned potential PET-MAD-S were at most 0.01 eV lower in DFT. Its cell has 48 Ta and 48 N, and one adsorbate on one side, which is 0.65 per nm².", "search": "The learned potential PET-MAD with D3 and another learned potential proposed poses from 240 starts and 48 further moves. DFT took a few steps in 10 trials, and went on to relax 4. The search was for the whole molecule, and didn't look for its reactions, whose products may lie much lower. Starts were put in contact, so a barrier may lie between the gas and a structure here.", "known_errors": "Against 5 measured energies of small molecules on RuO₂, IrO₂ and TiN, r²SCAN+rVV10 failed our check. It missed them by 0.47 eV on average (41% of their mean), mostly binding too strongly. The other methods' errors in the energies were 31% in rev-vdW-DF2, 17% in vdW-DF2 and 36% in RPBE. None of those adsorbates had Si. Against the RPA on its own structures, on Cu, Ru, Mo and TiN, r²SCAN+rVV10 bound molecules more strongly by 0.42 eV on average (44%, in 38 cases), and atoms and radicals by 0.45 eV (12%, in 17). rev-vdW-DF2 did so by 21% and 13%. In 70 random cases, two searches that were at least as thorough as this one differed by over 0.05 eV in five (by up to 1.2 eV, or about 50%), and in a sixth only one of them found a minimum with the molecule whole. So a lower structure is missed in a few per cent or more. In 25 cases, 1.3 to 2 times the area moved the energy by 0.02 eV on average (1%), and 0.19 at most. On ten metallic faces two more held layers moved CO's and O's energies by 0.06 eV on average (2%), and by 0.13 at most. ", "notes": ["Real cubic TaN has vacancies. This perfect, thin slab distorts, which lifts one top N in four and lowers the energy by about 0.17 eV for each top Ta. That pattern is this cell's, not a measured one, and an adsorbate can change it.", "The energies here count from a higher, metastable form."], "adsorption_energy_eV": {"r²SCAN+rVV10": -3.05, "rev-vdW-DF2": -2.57, "vdW-DF2": -1.6}, "agreement": "The 3 functionals agree on the sign. They span 1.45 eV, or 48% of r²SCAN+rVV10's value.", "log10_of_the_desorption_rate_per_s": {"about": "Only an estimate, which takes the binding energy for the barrier. Its prefactor of 1e16 per second is assumed, and could be off by two or three powers of ten. Each 0.1 eV of error in the energy is about another, and r²SCAN+rVV10 mostly binds too strongly, so the true rate is probably higher, and may lie outside the range. A reaction may come first.", "150 °C": {"r²SCAN+rVV10": -20, "range_over_the_functionals": [-20, -3]}, "300 °C": {"r²SCAN+rVV10": -11, "range_over_the_functionals": [-11, 2]}}, "in_r²SCAN+rVV10": {"geometry": {"about": "A bond here is a distance within 0.4 Å of the sum of two covalent radii, or 0.3 Å with H.", "binding": "Its Si is bonded to 1 N of the surface; 2 of its H are each bonded to 1 Ta of the surface; 2 of its N are each bonded to 1 Ta of the surface.", "bonds_to_the_surface": {"adsorbate Si (which had bonds to 2 H and 2 N) to surface N (which had bonds to 5 Ta)": {"ang": [1.73], "bond_index_ICOBI": [0.75]}, "adsorbate H (which had bonds to 1 Si) to surface Ta (which had 5 N among its neighbours)": {"ang": [2.01, 2.07], "bond_index_ICOBI": [0.24, 0.22]}, "adsorbate N (which had bonds to 1 C, 1 H and 1 Si) to surface Ta (which had 5 N among its neighbours)": {"ang": [2.44, 2.46], "bond_index_ICOBI": [0.32, 0.32]}}, "height_of_its_lowest_Si_over_the_outermost_N_ang": 1.18, "its_most_changed_bonds_free_and_adsorbed_ang": {"Si–H": [[1.484, 1.647], [1.489, 1.625]], "Si–N": [[1.712, 1.804], [1.72, 1.809]], "C–N": [[1.469, 1.516], [1.468, 1.513]]}, "largest_move_in_the_slab_but_for_H_ang": {"N": 0.26}, "shortest_distance_to_its_periodic_images_ang": 4.72}, "parts_of_the_energy_eV": {"straining_the_slab": 0.4, "straining_the_adsorbate": 2.69, "between_its_periodic_images_without_the_slab": -0.01, "joining_the_two_in_those_shapes": -6.13}, "rVV10's_term_within_the_whole_eV": -1.05, "bader_charges_e": {"net_on_the_adsorbate's_atoms": 0.18, "at_its_closest_bonds_before_and_after": {"adsorbate Si (which had bonds to 2 H and 2 N)": [3.03, 3.05], "surface N (which had bonds to 5 Ta)": [-1.77, -2.08], "adsorbate N (which had bonds to 1 C, 1 H and 1 Si)": [-1.55, -1.49], "adsorbate H (which had bonds to 1 Si)": [-0.72, -0.69]}}, "dipole_of_the_free_adsorbate_debye": 1.26, "work_function_clean_and_covered_eV": [3.35, 2.46], "d_band_centre_of_the_clean_site_from_the_fermi_level_eV": {"Ta": 0.54}, "other_relaxed_structures": [{"binding": "Its Si is bonded to 1 N of the surface; 2 of its H are each bonded to 1 Ta of the surface; 2 of its N are each bonded to 1 Ta of the surface.", "closest_bonds": ["adsorbate Si (which had bonds to 2 H and 2 N) to surface N (which had bonds to 5 Ta), 1.74 Å", "adsorbate H (which had bonds to 1 Si) to surface Ta (which had 5 N among its neighbours), 1.94 Å"], "energy_from_the_same_zero_eV": -2.95}, {"binding": "2 of its N are each bonded to 1 Ta of the surface; its Si is bonded to 1 N of the surface.", "closest_bonds": ["adsorbate N (which had bonds to 1 C, 1 H and 1 Si) to surface Ta (which had 5 N among its neighbours), 2.30 Å", "adsorbate N (which had bonds to 1 C, 1 H and 1 Si) to surface Ta (which had 5 N among its neighbours), 2.30 Å"], "energy_from_the_same_zero_eV": -2.61}], "structure": {"about": "In Å, from the slab's nearest atom, with z along the outward normal.", "cell_ang": [[12.409, 0.0, 0.0], [0.0, 12.409, 0.0], [0.0, 0.0, 29.0]], "adsorbate": ["Si -0.01 0.02 1.73", "H 1.12 -1.16 1.83", "H -1.15 1.19 1.78", "C -2.58 -2.35 3.96", "C -1.16 -2.08 3.47", "C -0.49 -3.41 3.11", "C -0.35 -1.41 4.58", "N -1.27 -1.15 2.29", "H -2.56 -3.04 4.81", "H -3.06 -1.42 4.28", "H -3.17 -2.80 3.16", "H 0.48 -3.26 2.64", "H -0.36 -4.00 4.02", "H -1.12 -3.98 2.43", "H -0.32 -2.05 5.47", "H -0.79 -0.46 4.86", "H 0.68 -1.25 4.26", "H -2.12 -0.60 2.44", "C 1.79 3.55 3.02", "C 1.10 2.24 3.40", "C -0.34 2.55 3.77", "C 1.84 1.66 4.61", "N 1.22 1.24 2.27", "H 2.80 3.40 2.66", "H 1.20 4.06 2.24", "H 1.82 4.23 3.88", "H -0.89 3.01 2.95", "H -0.89 1.65 4.08", "H -0.34 3.24 4.61", "H 2.89 1.46 4.36", "H 1.38 0.73 4.94", "H 1.82 2.36 5.44", "H 2.10 0.74 2.42"], "nearest_atoms_of_the_slab": ["N 0.00 0.00 0.00", "Ta -1.69 1.67 -0.09", "Ta 1.71 -1.59 -0.11", "N 3.09 0.03 0.30", "Ta -1.72 -1.71 -0.04", "Ta 1.67 1.67 -0.10", "N 3.21 3.14 0.19", "Ta 1.69 4.76 -0.13", "N -3.16 -3.17 0.63", "N -3.14 -0.01 0.17", "N 0.03 3.16 0.03", "N 0.04 -3.13 -0.01", "Ta -1.68 -4.58 -0.14", "N -3.11 3.14 0.63", "N 3.17 -3.12 0.23", "N 3.10 6.22 0.63", "N -0.03 6.22 -0.01", "Ta 1.69 -4.74 -0.13", "Ta -1.67 4.56 -0.13", "Ta 4.53 4.79 -0.11", "Ta 4.62 1.45 -0.12", "Ta -4.53 -1.68 -0.11", "N -3.13 -6.21 0.18", "Ta -4.51 1.67 -0.11"]}}, "as_the_other_functionals_relaxed_it": {"rev-vdW-DF2": {"lattice_longer_by_percent": 0.4, "bond_from_its_Si_to_N_ang": 1.75}, "vdW-DF2": {"lattice_longer_by_percent": 2.9, "bond_from_its_Si_to_N_ang": 1.76, "note": "Relaxed again without the adsorbate, its slab ended 0.05 eV below its first form in this functional, and its energies count from that lower one."}}, "orbital_levels_from_the_vacuum_eV": {"about": "An empty level within 1.2 eV of the vacuum is left out.", "r²SCAN+rVV10": {"free_adsorbate": {"highest_filled": -5.37}}}, "runs_below": "They are those on the slab with its adsorbate, and any that ran out of memory. The references' had like inputs, and are left out with their warnings. The first steps were stopped after six on purpose, which the DFT code can call a failure.", "run_times": ["run in the DFT code that needed more memory, 4 runs: 147 to 241 s each on 8 vCPUs (AMD EPYC).", "relaxations with a learned potential, and not DFT (129 atoms): 44 s on one shared H100.", "search for poses with the learned potential PET-MAD-S 1.6.0 and D3 (129 atoms): 1,437 s on 16 vCPUs (AMD EPYC).", "r²SCAN+rVV10 first steps from several poses in the DFT code, 3 runs (129 atoms): 1,544 to 3,408 s each on 16 vCPUs (AMD EPYC).", "r²SCAN+rVV10 relaxation, 4 runs (129 atoms): 1,246 to 3,642 s each on 16 vCPUs (AMD EPYC).", "run in the DFT code that needed more memory, 2 runs: 624 to 946 s each on 16 vCPUs (AMD EPYC, Intel Xeon).", "r²SCAN+rVV10 single point (129 atoms): 629 s on 32 vCPUs (AMD EPYC).", "r²SCAN+rVV10 single point, 2 runs (129 atoms): 560 to 674 s each on 16 vCPUs (AMD EPYC).", "rev-vdW-DF2 relaxation (129 atoms): 1,373 s on 16 vCPUs (AMD EPYC).", "rev-vdW-DF2 single point (129 atoms): 202 s on 16 vCPUs (AMD EPYC).", "vdW-DF2 relaxation (129 atoms): 2,458 s on 16 vCPUs (AMD EPYC).", "vdW-DF2 single point (129 atoms): 258 s on 16 vCPUs (AMD EPYC)."]}